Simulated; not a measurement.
{"material": "amorphous SiO₂/largely crystalline HfO₂ with an oxide layer of Al, at 10.9×10¹⁴ cations/cm²", "family": "thinner and thicker dipole layers between amorphous silica and largely crystalline hafnia", "design": {"dopant": "Al", "codopant": null, "share": 50, "cations": 12}, "added_cations_1e14_per_cm2": {"Al": 10.88}, "method": "Learned potentials made this structure. NEP89 quenched the two films, and PET-MAD relaxed them, and then, with every mass set to 25 u, melted the middle of the stack at 5000 K, held it at 3200 K for 4.5 ps, cooled it to 1400 K in 9 ps and then to 100 K, and relaxed it. r²SCAN at 500 eV (PAW, Γ point, dipole correction) then relaxed it for up to 12 steps, towards 0.12 eV/Å. Atoms tagged 0 stayed where the potentials put them, and those tagged 2 moved as one body. The undoped stacks' and crystalline oxides' values were calculated beforehand in the DFT code, with the same PAW files. A threshold shift is the vacuum step of a blank, which is the same stack with a layer of HfO₂, less this stack's. The blank's layer has as many cations as this one. What HSE06 adds to the blank is taken from a blank with eight. No cell was tested for whether bonds still join the silica to the hafnia.", "check_against_measurements": "At this dose the method failed its check. With La, Al and Y, mean shifts from the blank were 0.37 V off, where predicting no shift gives 0.29, though the three came out in the measured order. From the stack with no layer, which wasn't the check's zero, they were 0.20 V off. The measured values were interpolated or scaled from other doses, and the other elements and quantities are unchecked at this one. Measured with Al alone, in other stacks: +40 mV for each 10¹⁴/cm² (Suarez-Segovia et al., IEEE Electron Device Letters), and +0.12 V for 0.56 nm of its oxide (Zheng et al., IEEE Transactions on Electron Devices, 2022).", "limits": "There is no silicon channel, gate metal or fixed charge, and the layer was put at the interface by hand. The potentials have no explicit long-range electrostatics. PET-MAD's energies favour large dipoles more than r²SCAN's do, so it probably exaggerates differences between layers. The slab's free faces can set its gap. The melt's height is fixed by an assumed volume for each oxide, which the added thickness mostly repeats.", "note": "This is one small glass. Its step scatters from glass to glass by 0.6 to 1.2 V, depending on the layer, so only the mean of many is a prediction. A state's shares are as the DFT code divides it among the atoms, and another division would give other shares.", "zero_of_the_shifts": "The blank only adds HfO₂ to HfO₂, which should shift nothing, yet its vacuum step lies 0.41 ± 0.05 V from that of the stack with no layer, for an unknown cause. So the zero of these shifts is unsure by about that much, and those from the blank were mostly more negative than the measured ones.", "threshold_shift_of_all_cells_V": {"mean": 0.295, "standard_error": 0.088, "cells": 125, "mean_from_the_stack_with_no_layer": 0.718}, "r2SCAN": {"vacuum_step_hafnia_less_silica_eV": -1.127, "slab_gap_eV": 4.411, "highest_filled_state_shares": {"O": 0.95, "Si": 0.0, "Hf": 0.04, "Al": 0.01}, "lowest_empty_state_shares": {"O": 0.4, "Si": 0.0, "Hf": 0.6, "Al": 0.0}, "threshold_shift_V": -0.701, "largest_force_left_eV_per_angstrom": 0.206, "dopants": {"Al": {"effective_coordination_number": 4.23, "oxygen_bond_angstrom": 1.801, "share_of_its_oxygens_on_Si": 0.32, "share_of_its_oxygens_on_Hf": 0.56}}, "Si_O_Si_bridges": 42, "oxygens_on_one_Si": 12, "O_O_bonds": 0}, "structure_from_the_learned_potentials": {"cell_angstrom": [10.5, 10.5, 29.0], "elements": "O Si O O O O Si O O O Si O O O Si O O Si O Si O Si O O O Si O Si Si O Si Si O O O O Si O O O O O Si O O O O O Si Si Si Si O O O O O O O O Si O O Si Si Si O O Si O Si O O Hf O Hf Hf Hf Hf O Hf O Hf Hf O O Hf O Hf O Hf O Hf O O Hf O O O Hf O Hf O O O O O O O O O O Hf O O O O O O O O O O O Hf Hf Hf O Hf O O Hf O O O O Hf O Hf O Hf O O O Al O O O O O O Al O O Al Al Al O O O O Al O Al Al Al O Al Al O O O O Al", "tags": "010100001001101001000101011101000010001111011110110101011011111010010011112211221221121212112222111112212221122121222111122212211112121112222121111111111111111111111111111111", "positions_angstrom": [[2.121, 7.28, 5.014], [6.674, 8.531, 9.791], [10.264, 1.556, 7.749], [6.959, 5.335, 12.775], [2.691, 8.242, 7.504], [8.355, 8.876, 6.569], [4.831, 10.38, 5.898], [0.05, 10.174, 5.788], [7.134, 0.347, 12.204], [6.27, 8.581, 8.136], [0.687, 0.964, 6.525], [3.017, 8.918, 11.189], [1.545, 2.434, 9.568], [10.127, 7.461, 5.385], [2.515, 7.384, 10.899], [0.096, 8.623, 7.801], [5.405, 4.219, 6.164], [4.622, 5.264, 9.837], [1.073, 3.748, 7.354], [0.381, 2.865, 8.508], [3.674, 9.359, 5.319], [9.813, 4.269, 10.814], [3.021, 3.514, 5.491], [6.649, 7.036, 10.427], [0.8, 4.905, 5.03], [7.118, 5.657, 11.156], [7.691, 8.344, 13.25], [5.897, 4.225, 13.38], [0.868, 6.426, 5.598], [5.912, 4.68, 10.636], [1.425, 3.586, 5.779], [3.498, 0.993, 8.12], [4.831, 1.484, 5.424], [4.603, 10.494, 7.49], [8.004, 9.116, 10.59], [6.742, 6.724, 6.407], [9.913, 8.779, 6.339], [4.023, 2.496, 7.722], [3.478, 0.603, 9.7], [5.837, 0.831, 14.364], [2.535, 6.901, 14.375], [8.672, 5.44, 10.739], [6.857, 8.356, 6.651], [3.454, 4.152, 9.922], [1.598, 6.795, 12.092], [9.667, 3.512, 9.368], [3.872, 6.573, 10.489], [1.055, 6.288, 7.216], [1.293, 6.241, 13.59], [8.125, 9.518, 12.214], [1.317, 7.613, 8.107], [0.233, 0.125, 13.704], [0.813, 2.128, 5.376], [1.73, 0.041, 13.092], [2.126, 0.716, 7.268], [4.403, 0.569, 12.134], [3.707, 6.856, 16.59], [6.137, 9.443, 5.655], [5.956, 2.771, 12.594], [1.475, 7.377, 9.665], [4.073, 10.06, 10.783], [0.94, 4.609, 10.807], [9.556, 3.491, 12.185], [5.452, 5.758, 6.777], [5.92, 1.171, 12.824], [3.242, 7.932, 5.986], [4.287, 6.706, 6.17], [5.455, 9.414, 10.38], [4.372, 2.923, 6.179], [5.309, 5.519, 8.384], [2.151, 3.518, 10.62], [9.616, 10.024, 12.666], [4.312, 9.337, 16.094], [7.631, 6.064, 18.205], [2.573, 3.478, 21.965], [4.323, 4.892, 22.451], [5.886, 0.186, 16.177], [9.388, 3.501, 19.742], [4.323, 10.139, 22.464], [6.077, 6.004, 22.17], [5.992, 8.566, 19.798], [9.572, 3.474, 21.969], [0.823, 4.89, 22.451], [2.662, 8.102, 19.976], [6.077, 4.528, 17.966], [2.572, 0.752, 22.168], [9.52, 8.382, 19.829], [4.322, 8.765, 23.936], [2.256, 9.07, 16.532], [7.819, 3.517, 23.923], [3.988, 0.703, 18.837], [6.109, 10.304, 18.346], [9.574, 2.223, 23.553], [2.572, 8.726, 21.981], [4.319, 3.52, 23.922], [0.824, 10.138, 22.464], [1.183, 0.189, 17.372], [7.677, 7.429, 19.9], [4.773, 2.285, 19.615], [5.019, 3.336, 16.604], [6.875, 8.953, 15.908], [7.825, 4.89, 22.454], [0.822, 6.324, 23.982], [7.906, 9.952, 20.311], [4.323, 1.081, 23.981], [6.07, 3.48, 21.967], [6.07, 8.727, 21.981], [0.728, 4.299, 20.139], [7.82, 4.842, 20.201], [0.824, 1.08, 23.982], [0.826, 3.518, 23.921], [9.305, 9.587, 18.135], [2.573, 7.471, 23.56], [4.344, 4.717, 20.399], [7.828, 6.324, 23.984], [9.573, 0.747, 22.173], [6.075, 0.752, 22.17], [0.771, 7.323, 20.028], [3.349, 3.826, 17.785], [6.8, 2.141, 16.804], [0.794, 9.878, 20.267], [9.574, 6.002, 22.166], [9.571, 8.723, 21.979], [4.323, 6.325, 23.98], [6.054, 3.712, 19.874], [7.822, 10.137, 22.466], [6.073, 2.228, 23.551], [9.496, 6.656, 18.499], [2.694, 3.828, 19.691], [7.584, 2.306, 19.78], [4.363, 4.9, 13.262], [2.574, 2.228, 23.55], [4.4, 9.977, 20.395], [2.572, 6.004, 22.166], [8.26, 6.459, 16.048], [2.388, 5.889, 18.792], [7.994, 0.687, 18.709], [7.823, 1.079, 23.986], [9.574, 7.47, 23.56], [0.823, 8.765, 23.936], [6.075, 7.473, 23.562], [4.454, 7.39, 20.133], [7.818, 8.764, 23.937], [6.132, 7.436, 17.958], [3.015, 3.809, 13.884], [5.665, 6.93, 14.954], [10.481, 1.676, 14.074], [3.48, 4.604, 15.516], [9.35, 3.884, 15.208], [0.822, 5.38, 16.802], [10.354, 6.451, 14.252], [7.359, 7.596, 14.832], [3.38, 2.197, 14.349], [2.549, 2.809, 12.032], [10.268, 3.354, 13.751], [5.243, 7.835, 16.485], [0.9, 0.681, 19.094], [4.358, 1.399, 16.948], [0.249, 9.761, 15.146], [1.353, 4.511, 13.712], [9.935, 1.634, 19.224], [2.886, 1.301, 12.972], [9.009, 1.212, 16.732], [2.696, 5.375, 17.046], [8.459, 2.894, 16.474], [9.84, 5.601, 15.732], [2.278, 1.733, 19.363], [0.729, 6.434, 18.357], [4.074, 6.17, 14.808], [3.054, 9.311, 18.388], [6.089, 3.951, 14.961], [1.073, 7.879, 17.337], [8.81, 4.044, 17.825], [10.088, 10.35, 16.688]]}, "structure_after_r2SCAN": {"cell_angstrom": [10.5, 10.5, 29.0], "elements": "O Si O O O O Si O O O Si O O O Si O O Si O Si O Si O O O Si O Si Si O Si Si O O O O Si O O O O O Si O O O O O Si Si Si Si O O O O O O O O Si O O Si Si Si O O Si O Si O O Hf O Hf Hf Hf Hf O Hf O Hf Hf O O Hf O Hf O Hf O Hf O O Hf O O O Hf O Hf O O O O O O O O O O Hf O O O O O O O O O O O Hf Hf Hf O Hf O O Hf O O O O Hf O Hf O Hf O O O Al O O O O O O Al O O Al Al Al O O O O Al O Al Al Al O Al Al O O O O Al", "tags": "010100001001101001000101011101000010001111011110110101011011111010010011112211221221121212112222111112212221122121222111122212211112121112222121111111111111111111111111111111", "positions_angstrom": [[2.121, 7.28, 5.014], [6.694, 8.66, 9.762], [10.264, 1.556, 7.749], [7.032, 5.512, 12.736], [2.691, 8.242, 7.504], [8.355, 8.876, 6.569], [4.831, 10.38, 5.898], [0.05, 10.174, 5.788], [7.147, 0.646, 11.977], [6.27, 8.581, 8.136], [0.687, 0.964, 6.525], [3.072, 9.022, 11.21], [1.532, 2.486, 9.585], [10.127, 7.461, 5.385], [2.554, 7.507, 10.869], [0.096, 8.623, 7.801], [5.405, 4.219, 6.164], [4.614, 5.357, 9.828], [1.073, 3.748, 7.354], [0.381, 2.865, 8.508], [3.674, 9.359, 5.319], [9.78, 4.399, 10.684], [3.021, 3.514, 5.491], [6.67, 7.21, 10.471], [0.8, 4.905, 5.03], [7.13, 5.8, 11.116], [7.704, 8.704, 13.097], [5.953, 4.432, 13.37], [0.868, 6.426, 5.598], [5.907, 4.832, 10.641], [1.425, 3.586, 5.779], [3.498, 0.993, 8.12], [4.831, 1.484, 5.424], [4.603, 10.494, 7.49], [8.04, 9.332, 10.444], [6.742, 6.724, 6.407], [9.913, 8.779, 6.339], [4.023, 2.496, 7.722], [3.458, 0.665, 9.698], [6.011, 1.124, 14.251], [2.542, 7.056, 14.276], [8.639, 5.562, 10.566], [6.857, 8.356, 6.651], [3.429, 4.269, 9.842], [1.609, 6.909, 12.007], [9.639, 3.544, 9.299], [3.896, 6.687, 10.451], [1.055, 6.288, 7.216], [1.284, 6.443, 13.515], [8.15, 9.833, 12.036], [1.317, 7.613, 8.107], [0.212, 0.474, 13.561], [0.813, 2.128, 5.376], [1.727, 0.265, 13.022], [2.126, 0.716, 7.268], [4.438, 0.75, 12.08], [3.846, 6.967, 16.42], [6.137, 9.443, 5.655], [5.969, 3.015, 12.523], [1.496, 7.478, 9.659], [4.11, 10.169, 10.786], [0.902, 4.758, 10.639], [9.527, 3.693, 12.082], [5.452, 5.758, 6.777], [5.962, 1.418, 12.707], [3.242, 7.932, 5.986], [4.287, 6.706, 6.17], [5.486, 9.555, 10.346], [4.372, 2.923, 6.179], [5.309, 5.519, 8.384], [2.114, 3.669, 10.537], [9.622, 10.389, 12.496], [4.107, 9.647, 15.844], [7.532, 6.674, 17.987], [2.426, 4.161, 21.742], [4.177, 5.576, 22.227], [5.654, 0.517, 16.038], [9.237, 4.144, 19.499], [4.176, 10.823, 22.241], [5.931, 6.688, 21.947], [5.876, 9.185, 19.568], [9.425, 4.158, 21.746], [0.676, 5.573, 22.227], [2.494, 8.859, 19.748], [5.988, 5.161, 17.771], [2.426, 1.436, 21.945], [9.364, 9.048, 19.596], [4.175, 9.449, 23.713], [2.095, 9.875, 16.309], [7.672, 4.2, 23.7], [3.813, 1.368, 18.67], [5.979, 10.793, 18.134], [9.427, 2.907, 23.329], [2.426, 9.409, 21.757], [4.173, 4.204, 23.698], [0.678, 10.821, 22.241], [0.994, 0.912, 17.186], [7.568, 8.067, 19.696], [4.942, 2.954, 18.82], [4.883, 3.728, 16.682], [6.673, 9.319, 15.705], [7.678, 5.573, 22.231], [0.676, 7.007, 23.758], [7.746, 10.612, 20.084], [4.177, 1.764, 23.758], [5.924, 4.163, 21.743], [5.924, 9.411, 21.758], [0.522, 5.01, 19.971], [7.696, 5.511, 19.962], [0.677, 1.763, 23.759], [0.679, 4.202, 23.698], [9.145, 10.249, 17.914], [2.427, 8.154, 23.337], [4.203, 5.264, 20.177], [7.682, 7.007, 23.761], [9.426, 1.43, 21.95], [5.929, 1.436, 21.947], [0.657, 8.005, 19.761], [3.116, 4.288, 17.653], [6.655, 2.54, 16.865], [0.689, 10.563, 20.041], [9.428, 6.686, 21.943], [9.425, 9.407, 21.756], [4.176, 7.008, 23.757], [5.965, 4.374, 19.666], [7.675, 10.821, 22.243], [5.927, 2.911, 23.328], [9.401, 7.352, 18.224], [2.459, 4.561, 19.515], [7.494, 2.953, 19.666], [4.421, 5.077, 13.207], [2.427, 2.912, 23.327], [4.275, 10.678, 20.19], [2.425, 6.688, 21.942], [8.167, 6.921, 15.836], [2.239, 6.427, 18.56], [7.803, 1.382, 18.452], [7.677, 1.762, 23.763], [9.428, 8.154, 23.337], [0.677, 9.449, 23.713], [5.928, 8.156, 23.338], [4.256, 8.089, 19.903], [7.672, 9.448, 23.714], [5.999, 7.987, 17.782], [3.006, 3.994, 13.788], [5.609, 7.283, 14.687], [10.541, 2.024, 13.94], [3.428, 4.793, 15.382], [9.244, 4.321, 14.999], [0.692, 5.912, 16.622], [10.325, 6.758, 14.068], [7.255, 8.0, 14.644], [3.399, 2.375, 14.212], [2.533, 3.031, 11.967], [10.232, 3.688, 13.652], [5.121, 8.173, 16.244], [0.764, 1.392, 18.9], [4.105, 1.751, 16.688], [0.156, 10.212, 15.055], [1.323, 4.724, 13.627], [9.793, 2.303, 18.974], [2.896, 1.511, 12.844], [8.858, 1.852, 16.449], [2.564, 5.806, 16.83], [8.148, 3.479, 16.204], [9.715, 6.009, 15.555], [2.165, 2.409, 19.265], [0.635, 7.083, 18.1], [4.1, 6.36, 14.677], [2.92, 10.062, 18.158], [6.199, 4.185, 14.964], [1.188, 8.459, 17.085], [8.632, 4.643, 17.563], [9.918, 11.013, 16.483]]}, "run_times": ["melt and quench of 2 cells with the learned potential PET-MAD, 64 runs (174 atoms): 3,056 to 6,190 s each on 4 vCPUs (AMD EPYC).", "r²SCAN relaxation, 128 runs (174 atoms): 103 to 1,002 s each on 16 vCPUs (AMD EPYC, Intel Xeon).", "HSE06 single point, 4 runs (174 atoms): 357 to 930 s each on 16 vCPUs (AMD EPYC, Intel Xeon)."]}